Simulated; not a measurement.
{"material": "amorphous SiO₂/largely crystalline HfO₂ with an oxide layer of 50% Ra and 50% Th", "family": "dipole layers between amorphous silica and largely crystalline hafnia", "design": {"dopant": "Ra", "codopant": "Th", "share": 50}, "added_cations_1e14_per_cm2": {"Ra": 3.63, "Th": 3.63}, "method": "Learned potentials made this structure. NEP89 quenched the two films, and PET-MAD relaxed them, and then, with every mass set to 25 u, melted the middle of the stack at 5000 K, held it at 3200 K for 4.5 ps, cooled it to 1400 K in 9 ps and then to 100 K, and relaxed it. r²SCAN at 500 eV (PAW, Γ point, dipole correction) then relaxed it for up to 12 steps, towards 0.12 eV/Å. Atoms tagged 0 stayed where the potentials put them, and those tagged 2 moved as one body. The undoped stacks' and crystalline oxides' values were calculated beforehand in the DFT code, with the same PAW files. A threshold shift is the vacuum step of a blank, which is the same stack with a layer of HfO₂, less this stack's.", "check_against_measurements": "This method missed its check: for six elements, differences between mean shifts were 0.32 V off, where 0.25 was allowed and predicting no change gives 0.44. That supports a large change's direction, and not its size. The other quantities are unchecked. No measured shift was compared for Ra. No measured shift was compared for Th.", "limits": "There is no silicon channel, gate metal or fixed charge, and the layer was put at the interface by hand. The potentials have no explicit long-range electrostatics. PET-MAD's energies favour large dipoles more than r²SCAN's do, so it probably exaggerates differences between layers. The slab's free faces can set its gap. The melt's height is fixed by an assumed volume for each oxide, which the added thickness mostly repeats.", "note": "This is one small glass. Its step scatters from glass to glass by 0.6 to 1.2 V, depending on the layer, so only the mean of many is a prediction. A state's shares are as the DFT code divides it among the atoms, and another division would give other shares.", "zero_of_the_shifts": "The blank only adds HfO₂ to HfO₂, which should shift nothing, yet its vacuum step lies 0.26 ± 0.05 V from that of the stack with no layer, for an unknown cause. So the zero of these shifts is unsure by about that much, and those from the blank were mostly more negative than the measured ones.", "threshold_shift_of_all_cells_V": {"mean": -0.759, "standard_error": 0.076, "cells": 128, "mean_from_the_stack_with_no_layer": -0.494}, "r2SCAN": {"vacuum_step_hafnia_less_silica_eV": -1.607, "slab_gap_eV": 3.801, "highest_filled_state_shares": {"O": 0.94, "Si": 0.02, "Hf": 0.02, "Th": 0.02, "Ra": 0.01}, "lowest_empty_state_shares": {"O": 0.48, "Si": 0.0, "Hf": 0.36, "Th": 0.01, "Ra": 0.15}, "threshold_shift_V": -0.012, "largest_force_left_eV_per_angstrom": 0.106, "dopants": {"Ra": {"effective_coordination_number": 6.61, "oxygen_bond_angstrom": 2.834, "share_of_its_oxygens_on_Si": 0.3, "share_of_its_oxygens_on_Hf": 0.81}, "Th": {"effective_coordination_number": 6.26, "oxygen_bond_angstrom": 2.366, "share_of_its_oxygens_on_Si": 0.44, "share_of_its_oxygens_on_Hf": 0.5}}, "Si_O_Si_bridges": 41, "oxygens_on_one_Si": 14, "O_O_bonds": 0}, "structure_from_the_learned_potentials": {"cell_angstrom": [10.5, 10.5, 30.0], "elements": "O O O O O O Si Si O Si Si O Si Si O O O Si O O O O O Si O Si O O O O O O Si O O Si Si Si O Si O O O O Si O O O Si O O Si Si Si O Si O O O Si O Si O O O Si O O O Si O O O Hf O Hf O O Hf O O O O O Hf Hf O O O O O O Hf O Hf O O O O Hf O O O O O O Hf Hf Hf Hf O O Hf O O O Hf Hf O O O Hf O O O Hf Hf Hf O Hf O O O Hf Hf O O Hf O O O O O Hf O Th O Ra Ra O O O O Ra Ra O O Th Th O O Th O O", "tags": "01001011010111000000111110000110010111011001010100001110001000111111111121122112221212221211211211112221111212112222212221212222212112111211211111111111111111111111", "positions_angstrom": [[6.141, 8.973, 7.349], [0.765, 5.701, 11.063], [9.391, 1.949, 9.109], [10.166, 5.298, 6.303], [2.005, 1.754, 12.992], [6.963, 2.756, 8.461], [8.334, 3.21, 9.209], [1.975, 6.746, 10.812], [1.742, 6.793, 5.531], [4.321, 10.377, 10.418], [8.683, 5.002, 6.909], [9.54, 0.612, 13.779], [7.977, 4.178, 12.177], [5.244, 9.629, 17.515], [5.403, 3.307, 6.504], [3.148, 7.397, 7.708], [1.824, 9.548, 8.032], [3.17, 6.574, 6.303], [3.683, 3.306, 8.481], [4.172, 9.455, 9.098], [6.008, 7.73, 12.62], [3.965, 3.484, 13.457], [1.286, 7.878, 9.863], [3.883, 2.956, 10.042], [3.415, 6.184, 10.216], [0.199, 6.823, 6.053], [8.494, 9.266, 6.625], [4.538, 7.1, 5.574], [6.724, 8.22, 5.054], [2.211, 7.262, 12.353], [0.3, 3.762, 17.623], [7.877, 6.436, 6.688], [0.592, 8.653, 8.619], [2.627, 3.227, 11.032], [10.077, 9.801, 9.102], [9.026, 0.396, 9.597], [2.027, 0.178, 12.567], [6.703, 9.157, 11.981], [7.638, 0.006, 8.863], [7.026, 6.903, 11.605], [10.148, 8.12, 17.487], [3.407, 5.007, 6.554], [8.854, 4.558, 8.482], [5.43, 3.764, 15.387], [5.357, 8.448, 5.992], [1.446, 1.282, 19.186], [4.016, 9.436, 6.334], [5.754, 1.51, 13.948], [8.147, 7.855, 5.843], [7.968, 3.675, 6.223], [6.979, 1.038, 6.516], [7.304, 10.127, 7.336], [2.509, 3.251, 12.652], [4.864, 5.518, 9.929], [0.672, 10.472, 11.733], [4.506, 4.257, 7.47], [0.11, 7.644, 7.455], [5.345, 5.358, 8.384], [9.849, 8.656, 13.072], [3.329, 9.028, 7.782], [9.567, 7.525, 5.075], [6.842, 2.643, 6.851], [7.915, 3.557, 10.716], [8.766, 0.224, 11.204], [4.38, 1.442, 10.079], [9.732, 10.156, 12.423], [4.954, 4.037, 10.601], [5.104, 0.195, 18.832], [6.126, 6.295, 10.482], [5.543, 3.077, 13.884], [3.23, 10.184, 11.596], [1.547, 4.304, 13.378], [10.46, 3.606, 24.945], [1.519, 1.892, 21.027], [0.03, 0.106, 21.291], [10.459, 10.297, 23.419], [5.209, 9.178, 23.132], [3.55, 10.285, 21.266], [5.035, 1.013, 20.751], [5.208, 6.456, 22.933], [5.21, 3.927, 23.123], [6.957, 3.607, 24.942], [1.968, 2.734, 15.526], [8.709, 9.182, 23.126], [3.776, 3.977, 19.623], [6.959, 5.045, 23.413], [10.461, 6.413, 24.884], [10.457, 1.163, 24.896], [5.633, 2.905, 19.95], [1.708, 9.177, 23.128], [6.922, 0.284, 21.23], [10.152, 2.582, 21.02], [1.708, 7.704, 24.516], [10.316, 1.336, 16.371], [3.454, 3.964, 15.783], [8.71, 3.932, 23.13], [1.848, 10.381, 16.806], [7.299, 9.843, 13.254], [3.513, 5.364, 21.184], [8.41, 9.006, 18.088], [5.217, 1.206, 22.935], [8.709, 6.459, 22.93], [3.456, 8.853, 24.946], [7.979, 8.124, 19.937], [1.997, 6.388, 18.901], [3.951, 8.734, 17.335], [6.958, 4.454, 19.728], [1.709, 2.458, 24.521], [9.001, 6.787, 20.878], [5.208, 7.706, 24.519], [5.778, 0.04, 16.237], [3.47, 3.232, 17.693], [10.461, 5.043, 23.413], [3.46, 6.41, 24.888], [1.713, 6.454, 22.93], [10.457, 8.854, 24.943], [3.459, 10.291, 23.418], [7.352, 0.473, 14.822], [6.958, 6.413, 24.887], [6.959, 8.855, 24.945], [8.71, 1.211, 22.935], [10.07, 3.884, 19.463], [1.711, 3.924, 23.126], [8.759, 5.456, 19.181], [3.46, 3.604, 24.943], [3.46, 5.043, 23.413], [8.708, 7.709, 24.515], [5.21, 2.459, 24.517], [3.462, 1.162, 24.888], [8.82, 1.021, 20.731], [1.705, 1.204, 22.938], [3.487, 2.429, 20.92], [8.405, 9.771, 16.131], [6.959, 10.297, 23.42], [1.513, 1.75, 17.247], [10.31, 5.124, 21.255], [7.099, 5.502, 21.306], [8.709, 2.459, 24.522], [2.824, 5.743, 15.992], [8.816, 0.193, 18.929], [6.963, 1.164, 24.895], [5.328, 5.237, 18.948], [8.267, 2.846, 19.485], [1.603, 5.978, 20.779], [10.086, 5.184, 15.198], [10.154, 2.923, 14.737], [0.999, 7.478, 15.088], [5.308, 7.622, 20.401], [6.502, 2.281, 17.38], [7.761, 8.256, 11.095], [9.362, 3.825, 12.854], [6.62, 3.865, 12.985], [1.649, 3.925, 20.022], [1.836, 9.204, 19.178], [3.773, 8.031, 14.541], [5.724, 10.019, 11.104], [2.032, 9.895, 13.962], [0.734, 6.112, 16.874], [0.177, 9.608, 15.43], [8.016, 2.288, 15.288], [6.465, 8.606, 17.877], [0.184, 6.296, 13.113], [8.087, 5.848, 12.197], [0.291, 7.57, 20.727]]}, "structure_after_r2SCAN": {"cell_angstrom": [10.5, 10.5, 30.0], "elements": "O O O O O O Si Si O Si Si O Si Si O O O Si O O O O O Si O Si O O O O O O Si O O Si Si Si O Si O O O O Si O O O Si O O Si Si Si O Si O O O Si O Si O O O Si O O O Si O O O Hf O Hf O O Hf O O O O O Hf Hf O O O O O O Hf O Hf O O O O Hf O O O O O O Hf Hf Hf Hf O O Hf O O O Hf Hf O O O Hf O O O Hf Hf Hf O Hf O O O Hf Hf O O Hf O O O O O Hf O Th O Ra Ra O O O O Ra Ra O O Th Th O O Th O O", "tags": "01001011010111000000111110000110010111011001010100001110001000111111111121122112221212221211211211112221111212112222212221212222212112111211211111111111111111111111", "positions_angstrom": [[6.141, 8.973, 7.349], [0.839, 5.671, 11.083], [9.391, 1.949, 9.109], [10.166, 5.298, 6.303], [2.019, 1.726, 13.098], [6.963, 2.756, 8.461], [8.339, 3.207, 9.21], [2.017, 6.748, 10.803], [1.742, 6.793, 5.531], [4.432, 10.387, 10.402], [8.683, 5.002, 6.909], [9.693, 0.515, 13.78], [8.092, 4.186, 12.184], [5.815, 9.866, 17.756], [5.403, 3.307, 6.504], [3.148, 7.397, 7.708], [1.824, 9.548, 8.032], [3.17, 6.574, 6.303], [3.683, 3.306, 8.481], [4.172, 9.455, 9.098], [6.078, 7.693, 12.676], [4.195, 3.287, 13.312], [1.286, 7.856, 9.849], [3.98, 2.903, 10.018], [3.453, 6.189, 10.201], [0.199, 6.823, 6.053], [8.494, 9.266, 6.625], [4.538, 7.1, 5.574], [6.724, 8.22, 5.054], [2.278, 7.272, 12.331], [0.934, 3.672, 17.88], [7.877, 6.436, 6.688], [0.592, 8.653, 8.619], [2.727, 3.022, 11.039], [10.077, 9.801, 9.102], [9.031, 0.394, 9.607], [2.123, 0.152, 12.584], [6.774, 9.136, 12.069], [7.638, 0.006, 8.863], [7.077, 6.894, 11.615], [10.507, 8.056, 17.553], [3.407, 5.007, 6.554], [8.854, 4.558, 8.482], [5.67, 3.7, 15.361], [5.357, 8.448, 5.992], [2.21, 1.321, 19.264], [4.016, 9.436, 6.334], [6.039, 1.444, 13.959], [8.147, 7.855, 5.843], [7.968, 3.675, 6.223], [6.979, 1.038, 6.516], [7.304, 10.127, 7.336], [2.706, 3.155, 12.664], [4.897, 5.516, 9.937], [0.776, 10.402, 11.747], [4.506, 4.257, 7.47], [0.11, 7.644, 7.455], [5.345, 5.358, 8.384], [9.956, 8.565, 13.067], [3.329, 9.028, 7.782], [9.567, 7.525, 5.075], [6.842, 2.643, 6.851], [7.984, 3.545, 10.73], [8.852, 0.19, 11.227], [4.595, 1.426, 9.974], [9.833, 10.06, 12.419], [4.994, 4.032, 10.587], [5.817, 0.434, 19.06], [6.161, 6.296, 10.495], [5.714, 2.988, 13.87], [3.325, 10.322, 11.572], [1.758, 4.244, 13.36], [11.285, 3.723, 25.186], [2.402, 1.798, 21.154], [0.86, 0.129, 21.519], [11.284, 10.414, 23.66], [6.034, 9.295, 23.373], [4.307, 10.422, 21.494], [5.857, 1.113, 20.983], [6.033, 6.573, 23.174], [6.034, 4.044, 23.364], [7.782, 3.724, 25.183], [2.534, 2.626, 15.809], [9.534, 9.299, 23.368], [4.641, 4.059, 19.938], [7.784, 5.162, 23.654], [11.286, 6.53, 25.126], [11.282, 1.28, 25.137], [6.479, 3.005, 20.287], [2.533, 9.294, 23.369], [7.745, 0.336, 21.47], [11.059, 2.566, 21.27], [2.533, 7.821, 24.757], [10.588, 1.381, 16.307], [3.898, 3.948, 16.203], [9.535, 4.049, 23.372], [1.978, 10.238, 16.883], [7.41, 9.764, 13.356], [4.306, 5.571, 21.341], [8.952, 9.101, 18.266], [6.041, 1.323, 23.176], [9.534, 6.576, 23.171], [4.281, 8.97, 25.188], [8.71, 8.133, 20.101], [2.258, 6.299, 19.024], [4.486, 9.028, 17.56], [7.81, 4.518, 20.006], [2.534, 2.575, 24.762], [9.778, 6.859, 21.092], [6.033, 7.823, 24.76], [6.288, 0.283, 16.472], [4.382, 3.464, 18.03], [11.286, 5.16, 23.654], [4.284, 6.527, 25.13], [2.538, 6.571, 23.172], [11.282, 8.971, 25.184], [4.284, 10.408, 23.659], [7.639, 0.496, 14.886], [7.783, 6.53, 25.128], [7.784, 8.972, 25.186], [9.535, 1.328, 23.176], [10.923, 3.901, 19.775], [2.536, 4.042, 23.368], [9.601, 5.488, 19.402], [4.285, 3.721, 25.185], [4.285, 5.16, 23.655], [9.533, 7.826, 24.756], [6.035, 2.576, 24.758], [4.286, 1.279, 25.129], [9.649, 1.06, 20.936], [2.53, 1.321, 23.179], [4.318, 2.496, 21.197], [8.769, 9.799, 16.268], [7.784, 10.414, 23.661], [1.71, 1.649, 17.324], [11.096, 5.179, 21.509], [7.941, 5.587, 21.566], [9.534, 2.576, 24.763], [3.148, 5.714, 16.175], [9.67, 0.198, 19.133], [7.788, 1.281, 25.137], [6.221, 5.32, 19.21], [9.102, 2.868, 19.804], [2.351, 6.032, 20.963], [10.402, 4.967, 15.316], [10.473, 2.808, 14.568], [1.186, 7.359, 15.12], [6.067, 7.788, 20.644], [7.156, 2.572, 17.495], [7.804, 8.257, 11.119], [9.5, 3.867, 12.849], [6.755, 3.854, 12.993], [2.5, 3.944, 20.303], [2.395, 9.168, 19.233], [3.951, 8.001, 14.692], [5.789, 9.968, 11.155], [2.199, 9.851, 13.964], [1.011, 6.003, 16.974], [0.409, 9.507, 15.452], [8.333, 2.313, 15.217], [6.988, 8.803, 18.169], [0.36, 6.235, 13.161], [8.162, 5.848, 12.18], [1.058, 7.637, 21.056]]}, "run_times": ["melt and quench of 2 cells with the learned potential PET-MAD, 64 runs (164 atoms): 2,146 to 8,077 s each on 4 vCPUs (AMD EPYC, Intel Xeon).", "r²SCAN relaxation, 128 runs (164 atoms): 296 to 2,464 s each on 16 vCPUs (AMD EPYC, Intel Xeon).", "HSE06 single point, 4 runs (164 atoms): 992 to 1,272 s each on 16 vCPUs (Intel Xeon)."]}